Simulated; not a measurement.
{"formula": "SrCuZn2F8", "space_group": "Cmmm", "property": "electric field gradients and quadrupole couplings", "method": {"name": "r²SCAN+U (U = 3 eV on Cu)", "program": "dft", "known_error": "In our tests on 74 crystals, none a known magnet or with a U, 83 quadrupole couplings lay typically 10% from the measured ones, but small ones can be far off, and in four salts with nearly degenerate d orbitals Fe's Mössbauer splittings were mostly 1.6 to 3 times too large."}, "notes": ["The gradients are for atoms at rest. Vzz is the tensor's principal value of largest size. A coupling is the size of eQVzz/h, for the isotope's tabulated quadrupole moment Q (Stone, IAEA, INDC(NDS)-0833, 2021). A site's number counts its element's sites in the structure's order.", "The gradients are those of the magnetic state, whose order, uneven filling of the orbitals or slight distortion can give a site a gradient or an asymmetry that the structure's symmetry forbids. Where it makes a site's atoms differ, the largest is given. An NQR line leaves out the hyperfine field of that order, which would split it.", "The remaining notes are on the crystal's structure and ground state.", "In our tests on five chlorides and bromides, the gap in r²SCAN with a U was up to 1.5 eV too narrow. We have tested no fluoride, whose gap may be several eV too narrow.", "r²SCAN+U can choose the wrong magnetic order, or give one to a crystal that really has none."], "caution": "Some of these results are doubtful; see the notes after them.", "structure": {"cell": {"a": 6.786, "b": 7.208, "c": 6.541}, "sites": [["Sr", "2a", 0, 0, 0], ["Cu", "2d", 0, 0, 0.5], ["Zn", "4l", 0, 0.5, 0.2673], ["F", "4i", 0, 0.332, 0], ["F", "4j", 0, 0.3125, 0.5], ["F", "8o", 0.2033, 0, 0.2907]], "relaxed_in": "r²SCAN+U (U = 3 eV on Cu)", "starting_structure": "a calculated one from the Alexandria database"}, "values": {"sites": {"Sr": {"Vzz_1e21_V_per_m2": -7.4, "asymmetry": 0.9, "isotope": "87Sr", "quadrupole_coupling_size_MHz": 54.6, "highest_NQR_line_MHz": 8.48}, "Cu": {"Vzz_1e21_V_per_m2": -27.7, "asymmetry": 0.07, "Vzz_axis": "along b", "isotope": "63Cu", "quadrupole_coupling_size_MHz": 147, "highest_NQR_line_MHz": 73.7}, "Zn": {"Vzz_1e21_V_per_m2": 2.46, "asymmetry": 0.39, "isotope": "67Zn", "quadrupole_coupling_size_MHz": 7.26, "highest_NQR_line_MHz": 2.12}, "F1": {"Vzz_1e21_V_per_m2": 5.97, "asymmetry": 0.37}, "F2": {"Vzz_1e21_V_per_m2": -8.78, "asymmetry": 0.13}, "F3": {"Vzz_1e21_V_per_m2": 10.8, "asymmetry": 0.24}}}, "ground_state": {"method": "r²SCAN+U", "program": "dft", "energy_above_hull_meV_per_atom": 87, "magnetic_order": "ferromagnetic", "kind_of_order_is_decided_in_this_method": false}, "notes_on_the_results": {"notes": ["By Löwdin's projections, Cu's d orbitals hold 9.14 electrons, and dxy + dx²−y² − (dxz + dyz)/2 − dz² is −0.80, with z along the axis of Vzz. These counts move charge from anions to cations, so they compare only between sites with like neighbours, and to about 0.03 electron. A positive imbalance makes Vzz more positive, but uneven p orbitals, which aren't counted, often outweigh it.", "Where the asymmetry is near 1, Vzz's sign and axis say little.", "The remaining notes are on the crystal's structure and ground state.", "The magnetic order is undecided, since the lowest states are too close to rank with confidence.", "The gap depends on the order: in r²SCAN+U and on the same k-points, another state, with opposed spins and no net moment, has a gap that is 0.12 eV wider.", "The electrons with a U may settle in several states, and this is the lowest that a search found in this cell."]}, "run_times": {"this_property": ["r²SCAN+U single point with electric field gradients (12 atoms, 256 k-points, spin-polarised): 31 s on 4 vCPUs (AMD EPYC).", "r²SCAN+U single point (12 atoms, 256 k-points, spin-polarised): 39 s on 4 vCPUs (AMD EPYC).", "Together these used 4.7 vCPU-minutes."]}}